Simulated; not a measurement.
{"formula": "Y2FeIrSi2", "space_group": "P-4m2", "property": "a calculation that gave no result", "of": {"calculation": "the spins' linear response", "settings": {"transition": "Curie", "functional": "r2SCAN"}}, "method": {"name": "the spins' linear response, for the crystal as relaxed in r²SCAN", "program": "dft"}, "notes": ["The remaining notes are on the crystal's structure and ground state.", "r²SCAN puts the magnetic metals Cr, Fe and Co too low in energy beside many of their compounds, so one that has been made can seem unstable, most of all where that element is among its competing phases.", "r²SCAN can give a metal moments that are too large, or that the real one lacks, and can choose the wrong order."], "structure": {"cell": {"a": 4.069, "c": 6.66}, "sites": [["Y", "2g", 0, 0.5, 0.3233], ["Fe", "1a", 0, 0, 0], ["Ir", "1b", 0.5, 0.5, 0], ["Si", "2g", 0, 0.5, 0.8096]], "relaxed_in": "r²SCAN", "starting_structure": "a calculated one, made by putting other elements into a structure from the Materials Project or the Crystallography Open Database and relaxing it with the learned potential PET-OMat"}, "ground_state": {"method": "r²SCAN", "program": "dft", "energy_above_hull_meV_per_atom": 76, "magnetic_order": "ferrimagnetic", "kind_of_order_is_decided_in_this_method": false}, "notes_on_the_results": {"notes": ["The calculation in r²SCAN gave no ordering temperature. The response couldn't be completed, as happens where a moment dies on the finer mesh or the state is unstable, so there are no values."]}, "run_times": {"this_calculation": ["r²SCAN single point (12 atoms, 72 k-points, spin-polarised, light settings): 31 s on 4 vCPUs (AMD EPYC).", "r²SCAN single point with exchange couplings, stopped by an error (12 atoms, 432 k-points, spin-polarised): 6.0 min on 16 vCPUs (AMD EPYC).", "Together these used 99 vCPU-minutes."]}}